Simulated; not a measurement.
{"material": "amorphous SiO₂/largely crystalline HfO₂ with an oxide layer of 75% Ba and 25% W", "family": "dipole layers between amorphous silica and largely crystalline hafnia", "design": {"dopant": "W", "codopant": "Ba", "share": 75}, "added_cations_1e14_per_cm2": {"Ba": 5.44, "W": 1.81}, "method": "Learned potentials made this structure. NEP89 quenched the two films, and PET-MAD relaxed them, and then, with every mass set to 25 u, melted the middle of the stack at 5000 K, held it at 3200 K for 4.5 ps, cooled it to 1400 K in 9 ps and then to 100 K, and relaxed it. r²SCAN at 500 eV (PAW, Γ point, dipole correction) then relaxed it for up to 12 steps, towards 0.12 eV/Å. Atoms tagged 0 stayed where the potentials put them, and those tagged 2 moved as one body. The undoped stacks' and crystalline oxides' values were calculated beforehand in the DFT code, with the same PAW files. A threshold shift is the vacuum step of a blank, which is the same stack with a layer of HfO₂, less this stack's.", "check_against_measurements": "This method missed its check: for six elements, differences between mean shifts were 0.32 V off, where 0.25 was allowed and predicting no change gives 0.44. That supports a large change's direction, and not its size. The other quantities are unchecked. No measured shift was compared for Ba. No measured shift was compared for W.", "limits": "There is no silicon channel, gate metal or fixed charge, and the layer was put at the interface by hand. The potentials have no explicit long-range electrostatics. PET-MAD's energies favour large dipoles more than r²SCAN's do, so it probably exaggerates differences between layers. The slab's free faces can set its gap. The melt's height is fixed by an assumed volume for each oxide, which the added thickness mostly repeats.", "note": "This is one small glass. Its step scatters from glass to glass by 0.6 to 1.2 V, depending on the layer, so only the mean of many is a prediction. A state's shares are as the DFT code divides it among the atoms, and another division would give other shares.", "zero_of_the_shifts": "The blank only adds HfO₂ to HfO₂, which should shift nothing, yet its vacuum step lies 0.26 ± 0.05 V from that of the stack with no layer, for an unknown cause. So the zero of these shifts is unsure by about that much, and those from the blank were mostly more negative than the measured ones.", "threshold_shift_of_all_cells_V": {"mean": -1.109, "standard_error": 0.077, "cells": 126, "mean_from_the_stack_with_no_layer": -0.844}, "r2SCAN": {"vacuum_step_hafnia_less_silica_eV": -0.358, "slab_gap_eV": 3.224, "highest_filled_state_shares": {"O": 0.95, "Si": 0.01, "Hf": 0.03, "W": 0.0, "Ba": 0.0}, "lowest_empty_state_shares": {"O": 0.43, "Si": 0.0, "Hf": 0.02, "W": 0.52, "Ba": 0.03}, "threshold_shift_V": -1.143, "largest_force_left_eV_per_angstrom": 0.091, "dopants": {"Ba": {"effective_coordination_number": 5.07, "oxygen_bond_angstrom": 2.671, "share_of_its_oxygens_on_Si": 0.52, "share_of_its_oxygens_on_Hf": 0.48}, "W": {"effective_coordination_number": 4.53, "oxygen_bond_angstrom": 1.841, "share_of_its_oxygens_on_Si": 0.1, "share_of_its_oxygens_on_Hf": 0.6}}, "Si_O_Si_bridges": 43, "oxygens_on_one_Si": 11, "O_O_bonds": 0}, "structure_from_the_learned_potentials": {"cell_angstrom": [10.5, 10.5, 30.0], "elements": "O Si O O O O Si O O O Si O O O Si O O Si O Si O Si O O O Si O Si Si O Si Si O O O O Si O O O O O Si O O O O O Si Si Si Si O O O O O O O O Si O O Si Si Si O O Si O Si O O Hf O Hf Hf Hf Hf O Hf O Hf Hf O O Hf O Hf O Hf O Hf O O Hf O O O Hf O Hf O O O O O O O O O O Hf O O O O O O O O O O O Hf Hf Hf O Hf O O Hf O O O O Hf O Hf O Hf O O O W O O W Ba O O O Ba O O O O Ba Ba O Ba O Ba O", "tags": "01010000100110100100010101110100001000111101111011010101101111101001001111221122122112121211222211111221222112212122211112221221111212111222212111111111111111111111", "positions_angstrom": [[2.121, 7.28, 5.211], [6.321, 8.584, 9.947], [10.264, 1.556, 7.946], [0.407, 9.735, 17.298], [2.691, 8.242, 7.701], [8.355, 8.876, 6.766], [4.831, 10.38, 6.095], [0.05, 10.174, 5.986], [6.831, 0.188, 12.822], [6.27, 8.581, 8.334], [0.687, 0.964, 6.723], [5.004, 9.267, 10.567], [1.467, 2.482, 9.88], [10.127, 7.461, 5.582], [2.892, 8.236, 12.995], [0.096, 8.623, 7.998], [5.405, 4.219, 6.361], [5.375, 5.747, 10.158], [1.073, 3.748, 7.551], [0.381, 2.865, 8.706], [3.674, 9.359, 5.517], [6.629, 3.185, 11.546], [3.021, 3.514, 5.688], [6.365, 7.015, 10.442], [0.8, 4.905, 5.227], [5.833, 7.567, 17.038], [8.606, 6.479, 12.94], [5.554, 1.037, 13.316], [0.868, 6.426, 5.795], [3.89, 6.172, 10.682], [1.425, 3.586, 5.976], [3.498, 0.993, 8.318], [4.831, 1.484, 5.621], [4.603, 10.494, 7.687], [7.526, 9.537, 10.497], [6.742, 6.724, 6.604], [9.913, 8.779, 6.536], [4.023, 2.496, 7.92], [3.408, 0.692, 9.906], [1.699, 4.861, 10.882], [7.186, 1.81, 10.831], [7.838, 4.041, 12.163], [6.857, 8.356, 6.848], [1.496, 7.285, 9.863], [2.068, 6.913, 12.396], [9.978, 3.736, 9.785], [7.925, 4.465, 14.673], [1.055, 6.288, 7.414], [2.298, 6.338, 10.89], [7.641, 5.294, 13.332], [1.317, 7.613, 8.304], [5.087, 6.604, 14.185], [0.813, 2.128, 5.573], [2.703, 9.248, 11.703], [2.126, 0.716, 7.465], [1.328, 1.868, 17.705], [0.608, 3.156, 12.421], [6.137, 9.443, 5.852], [3.757, 5.765, 14.558], [9.912, 7.903, 15.726], [3.849, 10.222, 11.117], [9.24, 0.37, 11.999], [9.979, 7.297, 18.53], [5.452, 5.758, 6.974], [7.765, 0.353, 11.452], [3.242, 7.932, 6.183], [4.287, 6.706, 6.368], [4.226, 0.597, 12.462], [4.372, 2.923, 6.377], [5.309, 5.519, 8.581], [0.715, 3.551, 10.909], [5.697, 4.236, 10.722], [7.565, 2.243, 20.622], [6.081, 0.393, 16.832], [2.542, 3.43, 22.768], [4.292, 4.844, 23.253], [4.339, 6.045, 19.206], [9.374, 3.395, 20.648], [4.292, 10.091, 23.267], [6.046, 5.956, 22.973], [6.084, 8.554, 20.578], [9.541, 3.426, 22.772], [0.792, 4.841, 23.253], [2.503, 8.354, 20.615], [2.612, 4.55, 19.136], [2.542, 0.704, 22.971], [9.444, 8.276, 20.671], [4.291, 8.717, 24.739], [0.726, 0.236, 19.127], [7.788, 3.469, 24.726], [4.057, 0.58, 19.479], [9.641, 2.918, 16.333], [9.543, 2.175, 24.355], [2.541, 8.678, 22.783], [4.288, 3.472, 24.724], [0.793, 10.09, 23.267], [6.021, 5.703, 13.171], [7.775, 9.916, 21.154], [8.087, 9.924, 16.708], [0.814, 5.718, 19.341], [4.343, 1.081, 17.546], [7.794, 4.842, 23.257], [0.792, 6.276, 24.784], [9.831, 1.63, 19.689], [4.292, 1.033, 24.784], [6.039, 3.432, 22.769], [6.04, 8.679, 22.784], [0.815, 4.323, 21.052], [7.844, 4.647, 21.178], [0.793, 1.032, 24.785], [0.795, 3.47, 24.724], [9.715, 4.462, 19.023], [2.542, 7.423, 24.363], [4.302, 4.69, 21.16], [7.798, 6.276, 24.787], [9.542, 0.699, 22.976], [6.044, 0.704, 22.973], [0.76, 9.734, 20.966], [5.406, 0.972, 14.907], [5.843, 4.671, 19.006], [1.689, 2.881, 15.195], [9.543, 5.954, 22.969], [9.54, 8.675, 22.782], [4.292, 6.277, 24.783], [6.092, 3.659, 20.657], [7.791, 10.089, 23.269], [6.042, 2.18, 24.354], [2.438, 7.035, 18.986], [2.747, 3.321, 20.676], [2.196, 1.521, 20.037], [4.59, 2.271, 20.408], [2.543, 2.18, 24.353], [4.235, 9.845, 21.117], [2.541, 5.956, 22.968], [9.268, 9.641, 19.11], [2.584, 9.69, 19.004], [7.901, 0.705, 19.436], [7.792, 1.03, 24.789], [9.544, 7.422, 24.363], [0.792, 8.717, 24.739], [6.044, 7.425, 24.364], [4.293, 7.343, 20.822], [7.787, 8.716, 24.74], [7.732, 7.4, 20.675], [9.23, 8.555, 17.214], [5.708, 2.614, 12.813], [4.593, 6.41, 17.204], [0.811, 3.248, 16.7], [9.908, 8.422, 13.057], [0.971, 5.004, 17.12], [2.056, 8.784, 14.234], [7.233, 1.708, 17.82], [2.595, 0.223, 15.923], [6.048, 10.249, 19.182], [7.584, 7.496, 17.266], [5.253, 9.073, 16.706], [4.449, 7.914, 13.328], [2.255, 7.102, 16.307], [7.752, 4.745, 17.185], [6.067, 7.081, 15.37], [9.208, 2.345, 13.813], [5.709, 7.628, 18.815], [3.204, 3.865, 13.141], [0.696, 7.112, 20.858]]}, "structure_after_r2SCAN": {"cell_angstrom": [10.5, 10.5, 30.0], "elements": "O Si O O O O Si O O O Si O O O Si O O Si O Si O Si O O O Si O Si Si O Si Si O O O O Si O O O O O Si O O O O O Si Si Si Si O O O O O O O O Si O O Si Si Si O O Si O Si O O Hf O Hf Hf Hf Hf O Hf O Hf Hf O O Hf O Hf O Hf O Hf O O Hf O O O Hf O Hf O O O O O O O O O O Hf O O O O O O O O O O O Hf Hf Hf O Hf O O Hf O O O O Hf O Hf O Hf O O O W O O W Ba O O O Ba O O O O Ba Ba O Ba O Ba O", "tags": "01010000100110100100010101110100001000111101111011010101101111101001001111221122122112121211222211111221222112212122211112221221111212111222212111111111111111111111", "positions_angstrom": [[2.121, 7.28, 5.211], [6.314, 8.614, 9.952], [10.264, 1.556, 7.946], [0.264, 9.855, 17.284], [2.691, 8.242, 7.701], [8.355, 8.876, 6.766], [4.831, 10.38, 6.095], [0.05, 10.174, 5.986], [6.789, 0.214, 12.804], [6.27, 8.581, 8.334], [0.687, 0.964, 6.723], [4.996, 9.303, 10.558], [1.492, 2.496, 9.86], [10.127, 7.461, 5.582], [2.848, 8.295, 12.994], [0.096, 8.623, 7.998], [5.405, 4.219, 6.361], [5.355, 5.78, 10.159], [1.073, 3.748, 7.551], [0.381, 2.865, 8.706], [3.674, 9.359, 5.517], [6.613, 3.233, 11.548], [3.021, 3.514, 5.688], [6.351, 7.044, 10.44], [0.8, 4.905, 5.227], [5.735, 7.648, 17.057], [8.541, 6.578, 12.869], [5.528, 1.076, 13.312], [0.868, 6.426, 5.795], [3.872, 6.221, 10.662], [1.425, 3.586, 5.976], [3.498, 0.993, 8.318], [4.831, 1.484, 5.621], [4.603, 10.494, 7.687], [7.516, 9.583, 10.486], [6.742, 6.724, 6.604], [9.913, 8.779, 6.536], [4.023, 2.496, 7.92], [3.4, 0.709, 9.898], [1.703, 4.876, 10.904], [7.17, 1.86, 10.832], [7.807, 4.122, 12.143], [6.857, 8.356, 6.848], [1.482, 7.287, 9.859], [2.047, 6.958, 12.396], [9.991, 3.73, 9.795], [7.908, 4.581, 14.639], [1.055, 6.288, 7.414], [2.285, 6.359, 10.904], [7.598, 5.39, 13.296], [1.317, 7.613, 8.304], [5.035, 6.683, 14.183], [0.813, 2.128, 5.573], [2.676, 9.293, 11.69], [2.126, 0.716, 7.465], [1.18, 1.984, 17.738], [0.64, 3.132, 12.412], [6.137, 9.443, 5.852], [3.699, 5.856, 14.552], [9.806, 7.974, 15.739], [3.837, 10.251, 11.117], [9.215, 0.432, 12.017], [9.85, 7.412, 18.546], [5.452, 5.758, 6.974], [7.745, 0.4, 11.454], [3.242, 7.932, 6.183], [4.287, 6.706, 6.368], [4.212, 0.654, 12.436], [4.372, 2.923, 6.377], [5.309, 5.519, 8.581], [0.743, 3.549, 10.905], [5.66, 4.273, 10.736], [7.417, 2.379, 20.588], [5.966, 0.454, 16.857], [2.396, 3.555, 22.774], [4.146, 4.969, 23.26], [4.209, 6.148, 19.231], [9.234, 3.523, 20.65], [4.146, 10.216, 23.273], [5.9, 6.081, 22.979], [5.94, 8.684, 20.585], [9.395, 3.551, 22.778], [0.646, 4.966, 23.26], [2.365, 8.474, 20.623], [2.467, 4.638, 19.127], [2.396, 0.829, 22.977], [9.304, 8.404, 20.682], [4.145, 8.842, 24.745], [0.585, 0.361, 19.14], [7.642, 3.594, 24.732], [3.916, 0.705, 19.485], [9.555, 3.074, 16.322], [9.397, 2.3, 24.361], [2.395, 8.803, 22.79], [4.142, 3.597, 24.73], [0.647, 10.215, 23.273], [5.968, 5.775, 13.17], [7.632, 10.05, 21.153], [7.955, 9.985, 16.68], [0.677, 5.835, 19.346], [4.218, 1.177, 17.536], [7.648, 4.967, 23.263], [0.645, 6.401, 24.79], [9.694, 1.742, 19.723], [4.146, 1.158, 24.79], [5.893, 3.557, 22.776], [5.893, 8.804, 22.79], [0.671, 4.455, 21.054], [7.707, 4.77, 21.178], [0.646, 1.157, 24.791], [0.649, 3.595, 24.73], [9.601, 4.547, 18.999], [2.396, 7.548, 24.369], [4.152, 4.82, 21.155], [7.651, 6.401, 24.793], [9.396, 0.824, 22.982], [5.898, 0.829, 22.979], [0.616, 9.856, 20.974], [5.341, 1.025, 14.898], [5.715, 4.778, 19.019], [1.613, 3.004, 15.251], [9.397, 6.079, 22.975], [9.394, 8.8, 22.788], [4.146, 6.402, 24.789], [5.951, 3.781, 20.673], [7.644, 10.214, 23.275], [5.896, 2.305, 24.36], [2.319, 7.142, 18.997], [2.606, 3.435, 20.684], [2.061, 1.629, 20.061], [4.447, 2.4, 20.396], [2.397, 2.305, 24.359], [4.098, 9.976, 21.115], [2.395, 6.081, 22.974], [9.13, 9.756, 19.101], [2.441, 9.811, 19.003], [7.772, 0.826, 19.442], [7.646, 1.156, 24.795], [9.398, 7.547, 24.369], [0.646, 8.842, 24.745], [5.898, 7.55, 24.37], [4.155, 7.468, 20.839], [7.641, 8.841, 24.746], [7.591, 7.536, 20.692], [9.121, 8.656, 17.215], [5.721, 2.654, 12.827], [4.512, 6.468, 17.216], [0.712, 3.394, 16.743], [9.863, 8.512, 13.089], [0.866, 5.163, 17.12], [2.001, 8.861, 14.218], [7.135, 1.792, 17.783], [2.468, 0.329, 15.955], [5.916, 10.364, 19.161], [7.467, 7.58, 17.304], [5.117, 9.137, 16.693], [4.41, 7.989, 13.316], [2.199, 7.22, 16.33], [7.587, 4.818, 17.167], [5.988, 7.147, 15.387], [9.187, 2.461, 13.82], [5.558, 7.743, 18.831], [3.192, 3.894, 13.23], [0.561, 7.236, 20.861]]}, "run_times": ["melt and quench of 2 cells with the learned potential PET-MAD, 64 runs (164 atoms): 1,806 to 5,911 s each on 4 vCPUs (AMD EPYC, Intel Xeon).", "r²SCAN relaxation, 127 runs (164 atoms): 127 to 850 s each on 16 vCPUs (AMD EPYC, Intel Xeon).", "HSE06 single point, 4 runs (164 atoms): 457 to 719 s each on 16 vCPUs (AMD EPYC)."]}